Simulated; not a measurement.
{"formula": "ZnVO3", "space_group": "Cmcm", "property": "quasiparticle band gap", "method": {"name": "G₀W₀ from r²SCAN, without phonons or spin–orbit coupling, but for the values that name the coupling", "program": "VASP 6.6.1", "known_error": "In our tests on 16 magnetic insulators of 3d metals, G₀W₀ from r²SCAN missed the measured gap, mostly an optical one, by 0.35 eV on average and by 1.1 at worst, and was usually too narrow."}, "notes": ["The d orbitals of V are filled as in the ground state, but neither r²SCAN nor G₀W₀ has a U.", "The least direct gap is taken within one spin.", "Excitations within a partly filled d shell can absorb light far below this gap.", "VASP gives the quasiparticle levels, in the ground state's magnetic order, and our own scripts extrapolate them in k-points and basis and interpolate them between k-points.", "Coordinates of k are in the reciprocal axes of the conventional cell.", "The remaining notes are on the crystal's structure and ground state.", "r²SCAN+U can choose the wrong magnetic order, or give one to a crystal that really has none.", "A U can give moments to a compound with one d electron that really has none, as it does the metal SrVO₃, and VO₂, whose ions really pair."], "caution": "Some of these results are doubtful; see the notes after them.", "structure": {"cell": {"a": 5.266, "b": 10.141, "c": 5.217}, "sites": [["Zn", "4c", 0, 0.0775, 0.25], ["V", "4c", 0, 0.4281, 0.25], ["O", "4c", 0, 0.2653, 0.25], ["O", "8e", 0.2639, 0, 0]], "relaxed_in": "r²SCAN+U (U = 1 eV on V)", "starting_structure": "a guess, made by putting other elements into another crystal's structure, and relaxing or resizing it with learned potentials"}, "values": {"band_gap_eV": 3.07, "gap_type": "indirect, but nearly direct", "valence_top_at": "zone-boundary point k = (0.5, 0.5, 0.5)", "conduction_bottom_at": "zone-boundary point k = (0, 0, 0.5)", "least_direct_gap_eV": 3.08, "least_direct_gap_at": "near k = (0.52, 0, 0)", "numerical_error_eV": 0.09, "band_gap_with_spin_orbit_eV": 3.06, "band_gap_in_r²SCAN_eV": 1.75, "distance_between_the_two_spins'_valence_tops_eV": 2.16, "distance_between_the_two_spins'_conduction_bottoms_eV": 0.04, "quasiparticle_weight_at_valence_top": 0.7, "quasiparticle_weight_at_conduction_bottom": 0.71}, "ground_state": {"method": "r²SCAN+U", "program": "our DFT code", "energy_above_hull_meV_per_atom": 5, "band_gap_eV": 2.28, "magnetic_order": "ferromagnetic", "kind_of_order_is_decided_in_this_method": false}, "notes_on_the_results": {"notes": ["Both edges belong to the majority spin.", "Other k-points, in another valley or along a flat band, lie so near an edge in energy that whether the gap is direct is too close to tell.", "The valence top of the majority spin lies 2.16 eV above the other spin's, and the conduction bottom of the majority spin lies 0.04 eV below the other spin's. So either spin may have the conduction bottom, whichever is named here. The two bottoms lie 0.34 eV apart in r²SCAN+U and 0.19 eV apart in r²SCAN.", "By their charge within the atoms' spheres, the states at the top are 77% V d and 11% O p, and those at the bottom 65% V d. In these runs r²SCAN's own gap is 1.75 eV. The electrons' permittivity ε∞, in the RPA on r²SCAN's orbitals, is 3.8 on the finest mesh. The quasiparticles' weights Z are 0.70 at the top and 0.71 at the bottom.", "Convergence: meshes of 6 and 16 k-points, with the screening and the empty bands cut off at 100 eV, put the two edge states 3.24 eV apart. Extrapolating the mesh changes that by −0.01 eV, and extrapolating the basis by −0.16 eV. These steps are numerical, and only their sum is G₀W₀'s gap. The basis's effect was found on a coarse mesh, with cutoffs of up to 390 eV, and carried to these states by a fit on their orbitals. The gap's numerical error is about ±0.09 eV, mostly from the basis. The error of the conduction bottoms' distance is about ±0.10 eV.", "With spin–orbit coupling and the spins along c, the gap is 3.06 eV and the two spins' conduction bottoms lie 0.03 eV apart. The shifts are those of like states in self-consistent r²SCAN+U, at the edges' k-points and others near them in energy. That run has a U of 4 eV, starts from the collinear filling of the d orbitals, and tries no other.", "The remaining notes are on the crystal's structure and ground state.", "The magnetic order is undecided, since the lowest states are too close to rank with confidence.", "The gap depends on the order: in r²SCAN+U and on the same k-points, another state, with opposed spins and no net moment, has a gap that is 0.19 eV wider."]}, "run_times": {"this_property": ["Our DFT code, r²SCAN+U single point with band energies (10 atoms, 384 k-points, bands at 4 k-points, spin-polarised): 4 s on 16 vCPUs (AMD EPYC)."]}}